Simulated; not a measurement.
{"formula": "FeIrCl6", "space_group": "P-31c", "property": "magnetocrystalline anisotropy and orbital moments", "method": {"name": "r²SCAN with spin–orbit coupling, in the projected form, by second variation", "program": "dft", "known_error": "On insulators with first-row d³ or high-spin d⁵ ions in our tests, it missed the measured anisotropy by up to 0.35 meV per magnetic atom. On eight of those in the DFT code, second variation missed by up to 0.13 meV, which was half of that crystal's measured value, and gave the wrong sign for one with a tiny anisotropy. r²SCAN has no unique form for spins that can tilt. On 60 random magnets with small cells, in the DFT code but with older PAW data and coarser k-meshes, the spin–orbit part in its multicollinear form, which we trust less, differed from the projected form's by a median of 21%, and had the other sign for 6. In the projected form, second variation came within 10% of self-consistent runs for 56 of the 58 of those that had both."}, "notes": ["These values belong to the calculated collinear order, which may well not be the real one, and another order would have others.", "In the calculated order, spins are opposed in all of the Fe–Fe pairs at 5.71 Å and in none at 6.02 Å. The real crystal's pattern can be another.", "With so heavy an element, second variation can be a third off a self-consistent result.", "None of the insulators with first-row d³ or high-spin d⁵ ions that we set against measurement had a measured anisotropy over 0.3 meV per magnetic atom. Where the calculated one was larger, PBE and r²SCAN have differed by as much as a factor of two or three.", "The anisotropy is for 0 K, and includes the dipolar energy. We haven't tested the orbital moments against measurements.", "The remaining notes are on the crystal's structure and ground state.", "In our tests on five chlorides and bromides, the gap in r²SCAN with a U was up to 1.5 eV too narrow.", "With spin–orbit coupling a gap in r²SCAN+U+rVV10 is usually too narrow, so it needn't be nearer the real one than the gap without.", "r²SCAN+U+rVV10 can choose the wrong magnetic order, or give one to a crystal that really has none."], "values": {"anisotropy_constant_MJ_per_m3": -0.88, "anisotropy_energy_meV_per_magnetic_atom": -0.98, "easy_plane_at_right_angles_to": "c", "direction_is_clear_of_the_known_error": true, "orbital_moments_μB": {"spins along c": {"Fe": 0.063, "Ir": 0.031, "Cl": 0.005}, "spins along [1 −1 0]": {"Fe": 0.09, "Ir": 0.016, "Cl": 0.005}}}, "structure": {"cell": {"a": 6.015, "c": 11.417}, "sites": [["Fe", "2a", 0, 0, 0.25], ["Ir", "2c", "1/3", "2/3", 0.25], ["Cl", "12i", 0.0201, 0.3398, 0.1325]], "relaxed_in": "r²SCAN+U+rVV10 (U = 2.5 eV on Fe)", "starting_structure": "a calculated one, made by putting other elements into a structure from the Materials Project or the Crystallography Open Database and relaxing it with the learned potential PET-OMat"}, "ground_state": {"method": "r²SCAN+U+rVV10", "program": "dft", "energy_above_hull_meV_per_atom": 0, "magnetic_order": "antiferromagnetic"}, "notes_on_the_results": {"notes": ["Spin–orbit coupling is added to the collinear state by second variation. In r²SCAN the spin moments within atomic spheres are Fe ±3.94, Ir ±0.08, Cl ±0.11 μB. This calculation leaves out the U, so its moments and gap differ from the ground state's. Without spin–orbit coupling, and on a rough k-mesh, the gap is about 0.7 eV.", "The spins lie in the plane at right angles to c. Along c they cost 0.98 meV per magnetic atom more, so K = −0.88 MJ/m³.", "In meV per magnetic atom, the energy along [1 −1 0] less that along c is made of −0.93 from spin–orbit coupling in second variation and −0.05 from the dipolar fields between the atoms (without a sample's shape). Half the change in each element's spin–orbit energy is Fe −0.49, Ir −0.74, Cl +0.06. That splits what two elements cause together equally between them, and would add up to the first part if second order were exact.", "Orbital moments are means over a site's atoms, projected on orthogonalised (Löwdin) atomic orbitals, in second variation, and positive where parallel to the atom's spin.", "The dipolar part is summed over the spin density of the run without spin–orbit coupling. It leaves out each atom's field on itself, taking an atom to be all the points that lie nearest to it.", "In its projected form, r²SCAN sees the spin density only along the direction that is being tested, so a tilt of the spins away from that direction has no exchange field.", "The finest k-mesh has 384 points, with a smearing of 0.05 eV. The directions are compared by their free energies at that smearing. The PAW data and the cutoff, of 627 eV, are the defaults of the DFT code."]}, "run_times": {"this_property": ["r²SCAN single point, 2 runs (16 atoms, spin-polarised): 17 s (32 k-points) and 18 s (48 k-points) on 4 vCPUs (Intel Xeon).", "NumPy and SciPy, dipolar sum over the spin density: 13 s on 4 vCPUs (Intel Xeon).", "r²SCAN single point with force-theorem magnetic anisotropy, continued from the converged state (16 atoms, 48 k-points, 384-point k-mesh for the non-self-consistent bands, spin-polarised): 2.5 min on 4 vCPUs (Intel Xeon).", "Together these used 13 vCPU-minutes."]}}